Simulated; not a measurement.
{"formula": "RbNaCa2Cl6", "space_group": "R3", "property": "electric field gradients and quadrupole couplings", "method": {"name": "r²SCAN+rVV10", "program": "dft", "known_error": "In our tests on 74 crystals, 83 quadrupole couplings of various elements lay typically 10% from the measured ones, and within 25% four times in five, though small ones can be far off."}, "notes": ["The gradients are for atoms at rest. Vzz is the tensor's principal value of largest size. A coupling is the size of eQVzz/h, for the isotope's tabulated quadrupole moment Q (Stone, IAEA, INDC(NDS)-0833, 2021). A site's number counts its element's sites in the structure's order.", "The remaining notes are on the crystal's structure and ground state.", "The gap of a halide in r²SCAN+rVV10 is typically 25 to 35% too narrow, by our tests."], "caution": "Some of these results are doubtful; see the notes after them.", "structure": {"cell": {"a": 7.259, "c": 18.554}, "sites": [["Rb", "3a", 0, 0, 0], ["Na", "3a", 0, 0, 0.4675], ["Ca", "3a", 0, 0, 0.2625], ["Ca", "3a", 0, 0, 0.7713], ["Cl", "9b", 0.0067, 0.3738, 0.5216], ["Cl", "9b", 0.0144, 0.5785, 0.0249]], "relaxed_in": "r²SCAN+rVV10", "starting_structure": "a calculated one from the Alexandria database"}, "values": {"sites": {"Rb": {"Vzz_1e21_V_per_m2": 3.84, "asymmetry": 0.0, "isotope": "87Rb", "quadrupole_coupling_size_MHz": 12.4, "highest_NQR_line_MHz": 6.2}, "Na": {"Vzz_1e21_V_per_m2": 0.187, "asymmetry": 0.0, "isotope": "23Na", "quadrupole_coupling_size_MHz": 0.47, "highest_NQR_line_MHz": 0.235}, "Ca1": {"Vzz_1e21_V_per_m2": -0.008, "asymmetry": 0.0, "isotope": "43Ca", "quadrupole_coupling_size_MHz": 0.0075, "highest_NQR_line_MHz": 0.0016}, "Ca2": {"Vzz_1e21_V_per_m2": 0.31, "asymmetry": 0.0, "isotope": "43Ca", "quadrupole_coupling_size_MHz": 0.305, "highest_NQR_line_MHz": 0.065}, "Cl1": {"Vzz_1e21_V_per_m2": 2.5, "asymmetry": 0.86, "Vzz_axis": "at 18° to its shortest bond (to Ca)", "isotope": "35Cl", "quadrupole_coupling_size_MHz": 4.94, "highest_NQR_line_MHz": 2.76}, "Cl2": {"Vzz_1e21_V_per_m2": 3.79, "asymmetry": 0.09, "Vzz_axis": "towards a neighbouring Ca", "isotope": "35Cl", "quadrupole_coupling_size_MHz": 7.5, "highest_NQR_line_MHz": 3.75}}}, "ground_state": {"method": "r²SCAN+rVV10", "program": "dft", "energy_above_hull_meV_per_atom": 33, "magnetic_order": "none"}, "notes_on_the_results": {"notes": ["By Löwdin's projections, Cl1's p orbital along the axis of Vzz holds 1.83 electrons, and the two across it 1.90 each on average; Cl2's p orbital along the axis of Vzz holds 1.82 electrons, and the two across it 1.91 each on average. These counts move charge from anions to cations, so they compare only between sites with like neighbours, and to about 0.03 electron. In our tests an imbalance of under 0.2 electron followed the gradient poorly.", "Where the asymmetry is near 1, Vzz's sign and axis say little."]}, "run_times": {"this_property": ["r²SCAN+rVV10 single point with electric field gradients (10 atoms, 5×5×5 k-mesh): 48 s on 4 vCPUs (Intel Xeon).", "r²SCAN+rVV10 single point (10 atoms, 5×5×5 k-mesh): 49 s on 4 vCPUs (Intel Xeon).", "Together these used 6.5 vCPU-minutes."]}}